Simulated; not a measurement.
{"formula": "C14H10N2O", "space_group": "P-1", "property": "Bader charges", "method": {"name": "r²SCAN+rVV10, with Bader's analysis of the density", "program": "our DFT code", "known_error": "In our tests on over 100 crystals, our DFT code's and VASP's mean charges of an element differed by 0.01 e in the median, and by about 0.3 e at most, in perchlorates, where our DFT code's match a calculation with all the electrons."}, "notes": ["Sites are numbered by element in the order of the structure's list, and are given only where an element's atoms differ by 0.05 e or more.", "A Bader charge is not an oxidation state: in a salt it's usually smaller, and in an alloy it also counts how the atoms share the space.", "Our own script averages the atoms' charges, and gives any maximum of the density on a bond between two like atoms of a non-metal or metalloid to those atoms.", "The remaining notes are on the crystal's structure and ground state.", "In a crystal of molecules, the gap in r²SCAN+rVV10 was typically 35 to 45% narrower than by G₀W₀ in our tests."], "values": {"mean_charges_e": {"C": 0.19, "H": 0.12, "O": -1.26, "N": -1.33}, "charges_of_unlike_sites_e": {"C1": 0.0, "C2": -0.04, "C3": -0.04, "C4": -0.02, "C5": -0.01, "C6": -0.03, "C7": 0.44, "C8": 1.41, "C9": -0.02, "C10": -0.02, "C11": -0.04, "C12": 0.56, "C13": -0.04, "C14": 0.55, "H1": 0.08, "H2": 0.08, "H3": 0.1, "H4": 0.1, "H5": 0.06, "H6": 0.05, "H7": 0.06, "H8": 0.53, "H9": 0.08, "H10": 0.08, "N1": -1.37, "N2": -1.3}, "mean_basin_volumes_Å3": {"C": 10.4, "H": 5.9, "O": 17.3, "N": 15.1}}, "structure": {"cell": {"a": 7.802, "b": 8.614, "c": 8.761, "alpha": 67.04, "beta": 73.76, "gamma": 74.84}, "sites": [["C", "2i", 0.0026, 0.3322, 0.2183], ["C", "2i", 0.0464, 0.9311, 0.7889], ["C", "2i", 0.0517, 0.5148, 0.7412], ["C", "2i", 0.0635, 0.5961, 0.2152], ["C", "2i", 0.11, 0.7912, 0.7345], ["C", "2i", 0.1295, 0.0446, 0.1171], ["C", "2i", 0.179, 0.3061, 0.121], ["C", "2i", 0.245, 0.5657, 0.1226], ["C", "2i", 0.2428, 0.1607, 0.0733], ["C", "2i", 0.2911, 0.7762, 0.625], ["C", "2i", 0.3194, 0.743, 0.475], ["C", "2i", 0.392, 0.2082, 0.4455], ["C", "2i", 0.4412, 0.8015, 0.6638], ["C", "2i", 0.4918, 0.7343, 0.3752], ["H", "2i", 0.0195, 0.711, 0.248], ["H", "2i", 0.1333, 0.0249, 0.7531], ["H", "2i", 0.188, 0.484, 0.6743], ["H", "2i", 0.18, 0.9315, 0.0807], ["H", "2i", 0.2084, 0.7267, 0.4342], ["H", "2i", 0.2745, 0.1864, 0.4181], ["H", "2i", 0.38, 0.1414, 0.0024], ["H", "2i", 0.4205, 0.3992, 0.01], ["H", "2i", 0.4272, 0.8281, 0.7783], ["H", "2i", 0.4866, 0.2939, 0.7398], ["O", "2i", 0.3594, 0.6601, 0.0839], ["N", "2i", 0.2888, 0.4245, 0.0752], ["N", "2i", 0.3641, 0.2418, 0.5878]], "relaxed_in": "r²SCAN+rVV10", "starting_structure": "a measured one from the Crystallography Open Database"}, "ground_state": {"method": "r²SCAN+rVV10", "program": "our DFT code", "energy_above_hull_meV_per_atom": 184, "magnetic_order": "none"}, "run_times": {"this_property": ["Our DFT code, r²SCAN+rVV10 single point with Bader charges (54 atoms, 80 k-points): 32 s on 16 vCPUs (AMD EPYC)."]}}